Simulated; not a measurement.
{"property": "adsorption energy", "adsorbate": "CF", "adsorbate_name": "carbon monofluoride", "adsorbate_formula": "CF", "surface": "bare cubic TaN(100), distorted", "series": ["Adsorption of CFx on bare cubic TaN(100), distorted, changing the number of F"], "definition": "The energy of the slab with one adsorbate, less those of the relaxed clean slab and the free adsorbate, so that a negative one means binding. It has no zero-point, thermal or spin–orbit term.", "method": "Plane-wave PAW DFT, with a dipole correction and Gaussian smearing of 0.2 eV, extrapolated to none. r²SCAN+rVV10 relaxed the slabs at a cutoff of 570 eV with a Γ-centred 3×3 mesh. rev-vdW-DF2, vdW-DF2 and RPBE each relaxed the lowest structure and its references again, with no search of its own (so a looser form may be lower in it) and with the slab scaled to its own lattice, at 510 eV (570 for vdW-DF2). The free adsorbate is in a box, at Γ with 0.01 eV of smearing. The DFT code's cutoffs are the middle of a smooth edge, and its single points have its search for lower electronic states. The slab's runs have no spin, and that with the adsorbate was tested for a magnetic state.", "slab": "The slab was cut from the bulk crystal, with 3 atomic layers. The lowest is held at the bulk's places. The best arrangements from annealing with the learned potential PET-MAD-S were at most 0.01 eV lower in DFT. Its cell has 48 Ta and 48 N, and one adsorbate on one side, which is 0.65 per nm².", "search": "The learned potential PET-MAD with D3 and another learned potential proposed poses from 208 starts and 24 further moves. DFT took a few steps in 12 trials, and went on to relax 6. The search was for the whole molecule, and didn't look for its reactions, whose products may lie much lower. Starts were put in contact, so a barrier may lie between the gas and a structure here.", "known_errors": "Against 5 measured energies of small molecules on RuO₂, IrO₂ and TiN, r²SCAN+rVV10 failed our check. It missed them by 0.47 eV on average (41% of their mean), mostly binding too strongly. The other methods' errors in the energies were 31% in rev-vdW-DF2, 17% in vdW-DF2 and 36% in RPBE. None of those adsorbates had F. Against the RPA on its own structures, on Cu, Ru, Mo and TiN, r²SCAN+rVV10 bound molecules more strongly by 0.42 eV on average (44%, in 38 cases), and atoms and radicals by 0.45 eV (12%, in 17). rev-vdW-DF2 did so by 21% and 13%. In 70 random cases, two searches that were at least as thorough as this one differed by over 0.05 eV in five (by up to 1.2 eV, or about 50%), and in a sixth only one of them found a minimum with the molecule whole. So a lower structure is missed in a few per cent or more. In 25 cases, 1.3 to 2 times the area moved the energy by 0.02 eV on average (1%), and 0.19 at most. On ten metallic faces two more held layers moved CO's and O's energies by 0.06 eV on average (2%), and by 0.13 at most. ", "notes": ["Real cubic TaN has vacancies. This perfect, thin slab distorts, which lifts one top N in four and lowers the energy by about 0.17 eV for each top Ta. That pattern is this cell's, not a measured one, and an adsorbate can change it.", "The energies here count from a higher, metastable form."], "doubts": ["Some of these results are doubtful; see the notes after them."], "adsorption_energy_eV": {"r²SCAN+rVV10": -4.03, "rev-vdW-DF2": -3.91, "vdW-DF2": -3.3, "RPBE": -3.4}, "agreement": "The 4 functionals agree on the sign. They span 0.73 eV, or 18% of r²SCAN+rVV10's value.", "lower_product_from_another_start": {"about": "So in r²SCAN+rVV10 the whole adsorbate is at best metastable. The barrier to this wasn't calculated and may be high, and other products may lie lower.", "binding": "It is split into C (bonded to the surface's N and Ta) and F (bonded to the surface's Ta). Within the adsorbate 1 C–F bond opened. Within the slab 3 Ta–N bonds opened.", "energy_from_the_same_zero_eV": {"r²SCAN+rVV10": -7.44, "rev-vdW-DF2": -7.01, "vdW-DF2": -6.78, "RPBE": -6.62}}, "in_r²SCAN+rVV10": {"geometry": {"about": "A bond here is a distance within 0.4 Å of the sum of two covalent radii, or 0.3 Å with H.", "binding": "Its C is bonded to 1 N and 2 Ta of the surface, in a hollow with no atom of the next layer beneath it.", "bonds_to_the_surface": {"adsorbate C to surface Ta (which had 5 N among its neighbours)": {"ang": [2.17, 2.17], "bond_index_ICOBI": [0.68, 0.67]}, "adsorbate C to surface N (which had bonds to 5 Ta)": {"ang": [1.44], "bond_index_ICOBI": [1.03]}}, "height_of_its_lowest_C_over_the_outermost_N_ang": 1.16, "its_most_changed_bonds_free_and_adsorbed_ang": {"C–F": [[1.275, 1.402]]}, "largest_move_in_the_slab_but_for_H_ang": {"N": 0.63}, "shortest_distance_to_its_periodic_images_ang": 11.64}, "parts_of_the_energy_eV": {"straining_the_slab": 0.54, "straining_the_adsorbate": 0.27, "joining_the_two_in_those_shapes": -4.84}, "rVV10's_term_within_the_whole_eV": -0.18, "bader_charges_e": {"net_on_the_adsorbate's_atoms": -0.51, "at_its_closest_bonds_before_and_after": {"surface Ta (which had 5 N among its neighbours)": [1.81, 1.9], "adsorbate C": [0.68, 0.18], "surface N (which had bonds to 5 Ta)": [-1.76, -1.59]}}, "dipole_of_the_free_adsorbate_debye": 0.84, "work_function_clean_and_covered_eV": [3.35, 3.63], "d_band_centre_of_the_clean_site_from_the_fermi_level_eV": {"Ta": 0.54}, "moments_muB": {"free_adsorbate": 1.0, "clean_slab": 0.0, "slab_with_the_adsorbate": 0.0, "of_which_on_the_adsorbate_by_hirshfeld": 0.0}, "vibrations": {"about": "Harmonic and unscaled. The slab is fixed but for atoms bonded to the adsorbate (unless 6.5 or more times as heavy as their partner), so some modes are partly the slab's. The zero-point change is with all of it fixed. The adsorbed list has only modes with over 12% of their kinetic energy on the adsorbate. Modes against the surface are rough, and those under 100 cm⁻¹ aren't listed.", "free_per_cm": [1294], "adsorbed_per_cm": [992, 851, 616, 535, 361, 332, 138, 128], "change_of_zero_point_energy_on_adsorption_eV": 0.1}, "structure": {"about": "In Å, from the slab's nearest atom, with z along the outward normal.", "cell_ang": [[12.409, 0.0, 0.0], [0.0, 12.409, 0.0], [0.0, 0.0, 22.0]], "adsorbate": ["C 0.79 0.00 1.21", "F -0.03 0.00 2.34"], "nearest_atoms_of_the_slab": ["N 0.00 0.00 0.00", "Ta 1.84 -1.49 0.03", "Ta 1.84 1.49 0.03", "N 3.46 0.00 0.30", "Ta -1.59 -1.71 -0.06", "Ta -1.59 1.71 -0.06", "N 0.13 -3.10 0.05", "N 0.13 3.10 0.05", "Ta 0.30 0.00 -2.20", "N -2.96 0.00 0.20", "N 1.71 1.73 -2.16", "N 1.71 -1.73 -2.16"]}}, "as_the_other_functionals_relaxed_it": {"rev-vdW-DF2": {"lattice_longer_by_percent": 0.4, "bond_from_its_C_to_Ta_ang": 2.19}, "vdW-DF2": {"lattice_longer_by_percent": 2.9, "bond_from_its_C_to_Ta_ang": 2.21}, "RPBE": {"lattice_longer_by_percent": 1.2, "bond_from_its_C_to_Ta_ang": 2.19}}, "orbital_levels_from_the_vacuum_eV": {"about": "An empty level within 1.2 eV of the vacuum is left out.", "r²SCAN+rVV10": {"free_adsorbate": {"highest_filled": -5.08, "lowest_empty": -3.77}}}, "notes_on_the_results": {"doubts": ["An atom of the slab more than 5 Å from the adsorbate moved by 0.6 Å, so the value may depend on the size of the cell."]}, "runs_below": "They are those on the slab with its adsorbate, and any that ran out of memory. The references' had like inputs, and are left out with their warnings. The first steps were stopped after six on purpose, which the DFT code can call a failure.", "run_times": ["run in the DFT code that needed more memory, 22 runs: 146 to 785 s each on 8 vCPUs (AMD EPYC, Intel Xeon).", "relaxations with a learned potential, and not DFT (98 atoms): 40 s on one shared H100.", "search for poses with the learned potential PET-MAD-S 1.6.0 and D3 (98 atoms): 562 s on 16 vCPUs (AMD EPYC).", "r²SCAN+rVV10 first steps from several poses in the DFT code, 4 runs (98 atoms): 440 to 6,343 s each on 16 vCPUs (AMD EPYC, Intel Xeon).", "r²SCAN+rVV10 relaxation, 6 runs (98 atoms): 504 to 2,729 s each on 16 vCPUs (AMD EPYC, Intel Xeon).", "r²SCAN+rVV10 forces at displaced structures, for vibrations, in the DFT code (98 atoms): 3,871 s on 16 vCPUs (Intel Xeon).", "run in the DFT code that needed more memory: 3,646 s on 16 vCPUs (Intel Xeon).", "r²SCAN+rVV10 single point (98 atoms): 13,882 s on 32 vCPUs (Intel Xeon).", "r²SCAN+rVV10 single point (98 atoms): 657 s on 16 vCPUs (Intel Xeon).", "rev-vdW-DF2 relaxation, 2 runs (98 atoms): 324 to 503 s each on 16 vCPUs (AMD EPYC, Intel Xeon).", "rev-vdW-DF2 single point, 2 runs (98 atoms): 127 to 256 s each on 16 vCPUs (AMD EPYC).", "vdW-DF2 relaxation, 2 runs (98 atoms): 515 to 551 s each on 16 vCPUs (AMD EPYC, Intel Xeon).", "vdW-DF2 single point, 2 runs (98 atoms): 137 to 156 s each on 16 vCPUs (AMD EPYC, Intel Xeon).", "RPBE relaxation, 2 runs (98 atoms): 751 to 1,155 s each on 8 vCPUs (Intel Xeon).", "RPBE single point, 2 runs (98 atoms): 107 to 210 s each on 16 vCPUs (AMD EPYC)."]}